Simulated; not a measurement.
{"formula": "ScSbTe3", "space_group": "Pnma", "property": "shifts of the vibrations at Γ with pressure", "method": {"name": "harmonic modes at Γ, from force constants by displacements in r²SCAN+rVV10, in cells with 2% less and more volume, with the shape and atoms relaxed", "program": "The DFT code, with our own scripts for the modes and their slopes", "known_error": "In our tests on 14 insulators without moments, half of 62 measured slopes, all under 10 cm⁻¹ per GPa, were met within 0.4, and nine in ten within 1.1."}, "notes": ["A Grüneisen parameter is −d ln ν/d ln V, and a slope is that times the frequency over the bulk modulus, both at zero pressure and 0 K.", "Under 50 cm⁻¹ neither a Grüneisen parameter nor a slope counts as a value, since a small error in the forces can change them much.", "In our tests, two codes' Grüneisen parameters differed by up to 0.15 for lines above 170 cm⁻¹, and mostly by up to 0.4 for those from 90 to 150, and none under 90 was compared. For a line near 90 cm⁻¹ that pressure softens fast, they were −5.9 and −4.4.", "Polar modes are taken at their transverse frequencies.", "The values leave out spin–orbit coupling.", "The remaining notes are on the crystal's structure and ground state.", "Without spin–orbit coupling, a narrow gap in r²SCAN+rVV10 of a compound of Sb, Te, Hg or Tl can be too wide as well as too narrow.", "With spin–orbit coupling a gap in r²SCAN+rVV10 is usually too narrow, so it needn't be nearer the real one than the gap without."], "caution": "The crystal's structure or ground state is in some doubt; see the notes after the results.", "structure": {"cell": {"a": 10.54, "b": 4.187, "c": 14.708}, "sites": [["Sc", "4c", 0.1518, 0.25, 0.0357], ["Sb", "4c", 0.047, 0.25, 0.6447], ["Te", "4c", 0.1666, 0.25, 0.4688], ["Te", "4c", 0.2885, 0.25, 0.2102], ["Te", "4c", 0.4944, 0.25, 0.6212]], "relaxed_in": "r²SCAN+rVV10", "starting_structure": "a calculated one from the Alexandria database"}, "values": {"highest_mode_slope_cm-1_per_GPa": 5.2, "highest_mode_gruneisen_parameter": 0.55, "least_gruneisen_parameter_of_modes_from_50_cm-1": -1.2, "modes": [{"frequency_cm-1": 22, "symmetry": "B1u", "allowed_in": "infrared", "gruneisen_parameter": null, "slope_cm-1_per_GPa": null, "kinetic_energy_and_motion": "Te 66%, Sb 27%"}, {"frequency_cm-1": 24, "symmetry": "Au", "allowed_in": "neither Raman nor infrared", "gruneisen_parameter": null, "slope_cm-1_per_GPa": null, "kinetic_energy_and_motion": "Te 67%, Sb 27%"}, {"frequency_cm-1": 29, "symmetry": "B3u", "allowed_in": "infrared", "gruneisen_parameter": null, "slope_cm-1_per_GPa": null, "kinetic_energy_and_motion": "Sb 56%, Te 44%"}, {"frequency_cm-1": 33, "symmetry": "B1u", "allowed_in": "infrared", "gruneisen_parameter": null, "slope_cm-1_per_GPa": null, "kinetic_energy_and_motion": "Te 61%, Sb 31%"}, {"frequency_cm-1": 41, "symmetry": "B1g", "allowed_in": "Raman", "gruneisen_parameter": null, "slope_cm-1_per_GPa": null, "kinetic_energy_and_motion": "Sb 52%, Te 47%"}, {"frequency_cm-1": 44, "symmetry": "B3g", "allowed_in": "Raman", "gruneisen_parameter": null, "slope_cm-1_per_GPa": null, "kinetic_energy_and_motion": "Sb 58%, Te 42%"}, {"frequency_cm-1": 44, "symmetry": "Ag", "allowed_in": "Raman", "gruneisen_parameter": null, "slope_cm-1_per_GPa": null, "kinetic_energy_and_motion": "Te 50%, Sb 48%"}, {"frequency_cm-1": 46, "symmetry": "B2g", "allowed_in": "Raman", "gruneisen_parameter": null, "slope_cm-1_per_GPa": null, "kinetic_energy_and_motion": "Te 62%, Sb 34%"}, {"frequency_cm-1": 49, "symmetry": "Ag", "allowed_in": "Raman", "gruneisen_parameter": null, "slope_cm-1_per_GPa": null, "kinetic_energy_and_motion": "Te 51%, Sb 48%"}, {"frequency_cm-1": 52, "symmetry": "B2g", "allowed_in": "Raman", "gruneisen_parameter": 3.5, "slope_cm-1_per_GPa": 6.9, "kinetic_energy_and_motion": "Te 53%, Sb 47%"}, {"frequency_cm-1": 53, "symmetry": "Au", "allowed_in": "neither Raman nor infrared", "gruneisen_parameter": 1.0, "slope_cm-1_per_GPa": 2.0, "kinetic_energy_and_motion": "Te 61%, Sb 29%"}, {"frequency_cm-1": 54, "symmetry": "B3u", "allowed_in": "infrared", "gruneisen_parameter": 2.5, "slope_cm-1_per_GPa": 5.1, "kinetic_energy_and_motion": "Te 84%, Sc 15%"}, {"frequency_cm-1": 55, "symmetry": "B2g", "allowed_in": "Raman", "gruneisen_parameter": 0.8, "slope_cm-1_per_GPa": 1.7, "kinetic_energy_and_motion": "Te 73%, Sb 18%"}, {"frequency_cm-1": 57, "symmetry": "B2u", "allowed_in": "infrared", "gruneisen_parameter": 1.1, "slope_cm-1_per_GPa": 2.4, "kinetic_energy_and_motion": "Te 56%, Sb 35%"}, {"frequency_cm-1": 63, "symmetry": "B1g", "allowed_in": "Raman", "gruneisen_parameter": 0.2, "slope_cm-1_per_GPa": 0.4, "kinetic_energy_and_motion": "Te 80%"}, {"frequency_cm-1": 63, "symmetry": "Ag", "allowed_in": "Raman", "gruneisen_parameter": 1.6, "slope_cm-1_per_GPa": 3.7, "kinetic_energy_and_motion": "Te 83%, Sc 15%"}, {"frequency_cm-1": 63, "symmetry": "B3g", "allowed_in": "Raman", "gruneisen_parameter": 0.4, "slope_cm-1_per_GPa": 1.0, "kinetic_energy_and_motion": "Te 85%"}, {"frequency_cm-1": 75, "symmetry": "B3u", "allowed_in": "infrared", "gruneisen_parameter": 0.7, "slope_cm-1_per_GPa": 1.9, "kinetic_energy_and_motion": "Te 70%, Sb 24%"}, {"frequency_cm-1": 79, "symmetry": "B1u", "allowed_in": "infrared", "gruneisen_parameter": 1.0, "slope_cm-1_per_GPa": 2.9, "kinetic_energy_and_motion": "Te 71%, Sb 22%"}, {"frequency_cm-1": 85, "symmetry": "Ag", "allowed_in": "Raman", "gruneisen_parameter": 0.9, "slope_cm-1_per_GPa": 2.8, "kinetic_energy_and_motion": "Te 86%"}, {"frequency_cm-1": 87, "symmetry": "B2u", "allowed_in": "infrared", "gruneisen_parameter": 1.3, "slope_cm-1_per_GPa": 4.4, "kinetic_energy_and_motion": "Te 99%"}, {"frequency_cm-1": 88, "symmetry": "Au", "allowed_in": "neither Raman nor infrared", "gruneisen_parameter": 1.4, "slope_cm-1_per_GPa": 4.6, "kinetic_energy_and_motion": "Te 98%"}, {"frequency_cm-1": 90, "symmetry": "B2g", "allowed_in": "Raman", "gruneisen_parameter": 0.9, "slope_cm-1_per_GPa": 2.9, "kinetic_energy_and_motion": "Te 91%"}, {"frequency_cm-1": 91, "symmetry": "B1g", "allowed_in": "Raman", "gruneisen_parameter": 1.0, "slope_cm-1_per_GPa": 3.4, "kinetic_energy_and_motion": "Te 97%"}, {"frequency_cm-1": 92, "symmetry": "B3g", "allowed_in": "Raman", "gruneisen_parameter": 1.0, "slope_cm-1_per_GPa": 3.5, "kinetic_energy_and_motion": "Te 98%"}, {"frequency_cm-1": 99, "symmetry": "Ag", "allowed_in": "Raman", "gruneisen_parameter": 1.0, "slope_cm-1_per_GPa": 3.6, "kinetic_energy_and_motion": "Te 98%"}, {"frequency_cm-1": 100, "symmetry": "B3u", "allowed_in": "infrared", "gruneisen_parameter": 1.4, "slope_cm-1_per_GPa": 5.1, "kinetic_energy_and_motion": "Te 99%"}, {"frequency_cm-1": 104, "symmetry": "B2g", "allowed_in": "Raman", "gruneisen_parameter": 1.2, "slope_cm-1_per_GPa": 4.8, "kinetic_energy_and_motion": "Te 98%"}, {"frequency_cm-1": 108, "symmetry": "B1u", "allowed_in": "infrared", "gruneisen_parameter": 1.4, "slope_cm-1_per_GPa": 5.8, "kinetic_energy_and_motion": "Te 98%"}, {"frequency_cm-1": 115, "symmetry": "B1u", "allowed_in": "infrared", "gruneisen_parameter": 0.9, "slope_cm-1_per_GPa": 3.8, "kinetic_energy_and_motion": "Te 99%"}, {"frequency_cm-1": 117, "symmetry": "B3u", "allowed_in": "infrared", "gruneisen_parameter": 0.9, "slope_cm-1_per_GPa": 4.0, "kinetic_energy_and_motion": "Te 97%"}, {"frequency_cm-1": 126, "symmetry": "B2g", "allowed_in": "Raman", "gruneisen_parameter": 0.9, "slope_cm-1_per_GPa": 4.4, "kinetic_energy_and_motion": "Te 99%"}, {"frequency_cm-1": 129, "symmetry": "Ag", "allowed_in": "Raman", "gruneisen_parameter": 1.0, "slope_cm-1_per_GPa": 4.7, "kinetic_energy_and_motion": "Te 99%"}, {"frequency_cm-1": 132, "symmetry": "B2u", "allowed_in": "infrared", "gruneisen_parameter": 0.3, "slope_cm-1_per_GPa": 1.6, "kinetic_energy_and_motion": "Te 56%, Sb 42%; stretches Sb–Te"}, {"frequency_cm-1": 132, "symmetry": "Au", "allowed_in": "neither Raman nor infrared", "gruneisen_parameter": 0.3, "slope_cm-1_per_GPa": 1.5, "kinetic_energy_and_motion": "Te 56%, Sb 43%; stretches Sb–Te"}, {"frequency_cm-1": 133, "symmetry": "B3g", "allowed_in": "Raman", "gruneisen_parameter": 0.3, "slope_cm-1_per_GPa": 1.4, "kinetic_energy_and_motion": "Te 60%, Sb 39%; stretches Sb–Te"}, {"frequency_cm-1": 134, "symmetry": "B1g", "allowed_in": "Raman", "gruneisen_parameter": 0.3, "slope_cm-1_per_GPa": 1.6, "kinetic_energy_and_motion": "Te 62%, Sb 38%; stretches Sb–Te"}, {"frequency_cm-1": 140, "symmetry": "B3u", "allowed_in": "infrared", "gruneisen_parameter": -1.0, "slope_cm-1_per_GPa": -5.3, "kinetic_energy_and_motion": "Te 59%, Sb 39%; stretches Sb–Te"}, {"frequency_cm-1": 141, "symmetry": "Ag", "allowed_in": "Raman", "gruneisen_parameter": -0.9, "slope_cm-1_per_GPa": -4.8, "kinetic_energy_and_motion": "Te 57%, Sb 40%; stretches Sb–Te"}, {"frequency_cm-1": 142, "symmetry": "B1u", "allowed_in": "infrared", "gruneisen_parameter": -1.2, "slope_cm-1_per_GPa": -6.3, "kinetic_energy_and_motion": "Te 59%, Sb 40%; stretches Sb–Te"}, {"frequency_cm-1": 150, "symmetry": "B2g", "allowed_in": "Raman", "gruneisen_parameter": -0.7, "slope_cm-1_per_GPa": -3.7, "kinetic_energy_and_motion": "Te 52%, Sb 47%; stretches Sb–Te"}, {"frequency_cm-1": 167, "symmetry": "B3u", "allowed_in": "infrared", "gruneisen_parameter": 0.3, "slope_cm-1_per_GPa": 2.2, "kinetic_energy_and_motion": "Sb 46%, Te 43%; stretches Sb–Te"}, {"frequency_cm-1": 167, "symmetry": "Ag", "allowed_in": "Raman", "gruneisen_parameter": 0.2, "slope_cm-1_per_GPa": 1.6, "kinetic_energy_and_motion": "Te 50%, Sb 45%; stretches Sb–Te"}, {"frequency_cm-1": 168, "symmetry": "B1u", "allowed_in": "infrared", "gruneisen_parameter": 0.4, "slope_cm-1_per_GPa": 2.3, "kinetic_energy_and_motion": "Sb 46%, Te 42%; stretches Sb–Te"}, {"frequency_cm-1": 170, "symmetry": "B2g", "allowed_in": "Raman", "gruneisen_parameter": 0.33, "slope_cm-1_per_GPa": 2.1, "kinetic_energy_and_motion": "Te 48%, Sb 45%; stretches Sb–Te"}, {"frequency_cm-1": 172, "symmetry": "Au", "allowed_in": "neither Raman nor infrared", "gruneisen_parameter": 1.01, "slope_cm-1_per_GPa": 6.5, "kinetic_energy_and_motion": "Sc 82%, Te 18%; stretches Sc–Te"}, {"frequency_cm-1": 172, "symmetry": "B2u", "allowed_in": "infrared", "gruneisen_parameter": 1.02, "slope_cm-1_per_GPa": 6.6, "kinetic_energy_and_motion": "Sc 80%, Te 19%; stretches Sc–Te"}, {"frequency_cm-1": 174, "symmetry": "B3g", "allowed_in": "Raman", "gruneisen_parameter": 1.02, "slope_cm-1_per_GPa": 6.7, "kinetic_energy_and_motion": "Sc 85%; stretches Sc–Te"}, {"frequency_cm-1": 175, "symmetry": "B1g", "allowed_in": "Raman", "gruneisen_parameter": 1.04, "slope_cm-1_per_GPa": 6.9, "kinetic_energy_and_motion": "Sc 84%; stretches Sc–Te"}, {"frequency_cm-1": 204, "symmetry": "B3u", "allowed_in": "infrared", "gruneisen_parameter": 0.78, "slope_cm-1_per_GPa": 6.0, "kinetic_energy_and_motion": "Sc 74%, Te 18%; stretches Sc–Te"}, {"frequency_cm-1": 204, "symmetry": "B1u", "allowed_in": "infrared", "gruneisen_parameter": 0.74, "slope_cm-1_per_GPa": 5.7, "kinetic_energy_and_motion": "Sc 73%, Te 19%; stretches Sc–Te"}, {"frequency_cm-1": 211, "symmetry": "B2g", "allowed_in": "Raman", "gruneisen_parameter": 0.99, "slope_cm-1_per_GPa": 7.9, "kinetic_energy_and_motion": "Sc 79%; stretches Sc–Te"}, {"frequency_cm-1": 211, "symmetry": "Ag", "allowed_in": "Raman", "gruneisen_parameter": 1.04, "slope_cm-1_per_GPa": 8.3, "kinetic_energy_and_motion": "Sc 79%, Te 16%; stretches Sc–Te"}, {"frequency_cm-1": 236, "symmetry": "Ag", "allowed_in": "Raman", "gruneisen_parameter": 0.48, "slope_cm-1_per_GPa": 4.3, "kinetic_energy_and_motion": "Sc 88%; stretches Sc–Te"}, {"frequency_cm-1": 242, "symmetry": "B2g", "allowed_in": "Raman", "gruneisen_parameter": 0.47, "slope_cm-1_per_GPa": 4.2, "kinetic_energy_and_motion": "Sc 90%; stretches Sc–Te"}, {"frequency_cm-1": 251, "symmetry": "B1u", "allowed_in": "infrared", "gruneisen_parameter": 0.63, "slope_cm-1_per_GPa": 6.0, "kinetic_energy_and_motion": "Sc 84%, Te 15%; stretches Sc–Te"}, {"frequency_cm-1": 255, "symmetry": "B3u", "allowed_in": "infrared", "gruneisen_parameter": 0.55, "slope_cm-1_per_GPa": 5.2, "kinetic_energy_and_motion": "Sc 81%, Te 16%; stretches Sc–Te"}], "bulk_modulus_GPa": 27, "percent_change_of_axes_for_1_percent_of_volume": {"a": 0.27, "b": 0.19, "c": 0.54}}, "ground_state": {"method": "r²SCAN+rVV10", "program": "dft", "energy_above_hull_meV_per_atom": 21, "magnetic_order": "none"}, "notes_on_the_results": {"notes": ["A separate calculation of its harmonic spectrum, by frozen waves, found no imaginary mode at its own wavevectors.", "The remaining notes are on the crystal's structure and ground state.", "The ground state's band edges weren't searched for again with spin–orbit coupling, so its gap with that may be too wide."]}, "run_times": {"this_property": ["r²SCAN+rVV10 relaxation in a fixed cell, 8 runs (20 atoms, 60 k-points): from 13 s (1 step) to 52 s (6 steps) on 16 vCPUs (AMD EPYC), summing to 4.4 min.", "r²SCAN+rVV10 finite-difference Γ-point phonons with their ground state, 2 runs (20 atoms): 5.6 min (48 k-points) and 9.7 min (144 k-points) on 16 vCPUs (AMD EPYC).", "r²SCAN+rVV10 finite-difference Γ-point phonons with their ground state, 2 runs (20 atoms, 144 k-points): 7.1 to 19 min each on 16 vCPUs.", "Together these used 12 vCPU-hours."]}}